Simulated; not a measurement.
{"formula": "AgZnF3", "space_group": "Pm-3m", "property": "surface energy and band edges", "of": {"face": "(1 1 0)", "termination": "half a plane of F, with AgZnF at 1.41 Å beneath it as cut"}, "method": {"name": "r²SCAN on a slab", "program": "dft"}, "notes": ["The cut leaves half of one plane on each side, and a face that ends in a whole plane can have very different values.", "The cut breaks 26.7 Ag–F (2.82 Å) and 8.9 Zn–F (1.99 Å) bonds per nm², for the two new faces together.", "The slab is bare and stoichiometric. A learned potential (PET-OMat) chose its cut and starting positions, from which r²SCAN relaxed it, with its middle held.", "The remaining notes are on the crystal's structure and ground state.", "A real form can lie above another if it is made at high pressure or temperature. DFT can also misrank two forms, as r²SCAN puts rutile above anatase, and hcp Co above bcc.", "r²SCAN puts Cu's and Ag's filled d levels too high, so such a compound's gap is typically 1 to 2 eV too narrow, and can close."], "caution": "Some of these results are doubtful; see the notes after them.", "structure": {"cell": {"a": 3.984}, "sites": [["Ag", "1a", 0, 0, 0], ["Zn", "1b", 0.5, 0.5, 0.5], ["F", "3c", 0, 0.5, 0.5]], "relaxed_in": "r²SCAN", "starting_structure": "a calculated one from the Materials Project", "slab": {"atoms": 40, "thickness_A": 22.5, "surface_cell": {"a": 3.98, "b": 5.63, "gamma": 90.0}}}, "values": {"surface_energy_J_per_m2": null, "ionisation_energy_eV": null, "electron_affinity_eV": null}, "ground_state": {"method": "r²SCAN", "program": "dft", "energy_above_hull_meV_per_atom": 33, "magnetic_order": "none"}, "notes_on_the_results": {"notes": ["More than 3.5 Å below the face, neighbouring atoms move 0.5 Å against each other as the slab relaxes, so it may no longer be a piece of this crystal. So its figures are unreliable, and none is given as a value.", "The remaining notes are on the crystal's structure and ground state.", "The crystal lies 33 meV per atom above another structure of this formula, one built by analogy in space group R-3c."], "on_the_method": {"known_error": "None applies, since it gives no value."}}, "run_times": {"this_property": ["The learned potential PET-OMat, first guess at the structure, which DFT may not use (5 atoms): 14 s on 4 vCPUs (AMD EPYC).", "The learned potential PET-OMat, screening and relaxations of candidate slabs, 3 runs (at most 128 atoms): from 75 s (1 face) to 4.2 min (7 faces) on 16 vCPUs (AMD EPYC), summing to 6.8 min.", "r²SCAN relaxation in a fixed cell, 7 runs (cell with vacuum): from 22 s (30 atoms, 15 k-points, 6 steps) to 3.5 min (90 atoms, 6 k-points, 7 steps) on 16 vCPUs (AMD EPYC), summing to 7.5 min.", "r²SCAN single point, 8 runs: from 5 s (5 atoms, 252 k-points) to 77 s (40 atoms, 18 k-points, cell with vacuum) on 4 vCPUs (AMD EPYC), summing to 4.0 min.", "r²SCAN single point, 5 runs (cell with vacuum): from 27 s (45 atoms, 18 k-points) to 55 s (90 atoms, 9 k-points) on 16 vCPUs (AMD EPYC), summing to 3.0 min.", "r²SCAN single point with band energies, 3 runs (cell with vacuum): from 53 s (45 atoms, 18 k-points, bands at 26 k-points) to 1.8 min (90 atoms, 9 k-points, bands at 16 k-points) on 16 vCPUs (AMD EPYC), summing to 3.7 min.", "r²SCAN single point with band energies, 2 runs (5 atoms, bands at 1 k-point): 3 s (108 k-points) and 4 s (128 k-points) on 4 vCPUs (AMD EPYC).", "HSE06 single point (5 atoms, 128 k-points): 6 s on 16 vCPUs (AMD EPYC).", "HSE06 single point (30 atoms, 8 k-points, cell with vacuum): 5.0 min on 16 vCPUs (AMD EPYC).", "Together these used 7.2 vCPU-hours.", "These runs were for 4 cuts of its faces together."]}}